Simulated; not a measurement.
{"formula": "KPdCr2O8", "space_group": "P-3", "property": "magnetic ground state among collinear orders", "method": {"name": "r²SCAN", "program": "dft", "known_error": "On insulators without a U in our tests, it told rightly whether a magnet has a net moment or is an antiferromagnet in 124 of 135, missed measured ordered moments by 0.4 μB on average, and gave an order to 9 of 22 that really have none. Its competing phases and elements may have used any of our builds. Put on one zero, their energies agreed within 0.13 meV per atom in nine of ten, but about one magnetic run in fifty ended in another state."}, "notes": ["The moments are spins alone, and a site's is that within a sphere whose radius is about 0.4 of its atom's shortest bond.", "A label such as O2 counts that element's sites, in the structure's order.", "The nearest spins form triangles, whose three spins can't all be opposed. So a non-collinear order, which this search leaves out, may be lower."], "caution": "Some of these results are doubtful; see the notes after them.", "values": {"magnetic_order": "antiferromagnetic", "kind_of_order_is_decided_in_this_method": true, "net_moment_μB_per_formula_unit": 0.0, "site_moments_μB": {"Pd": [0.49, -0.49], "Cr": [0.05, -0.05], "O2": [0.04, -0.04, 0.0]}, "list_of_orders": [{"order": "parallel spins", "energy_meV_per_magnetic_atom": 0}, {"order": "spins opposed in none of the Pd–Pd pairs at 5.05 Å and all at 7.66 Å", "energy_meV_per_magnetic_atom": 0.3}, {"order": "spins opposed in 1/3 of the Pd–Pd pairs at 5.05 Å and none at 7.66 Å", "energy_meV_per_magnetic_atom": 24}, {"order": "the ground state's order (spins opposed in 2/3 of the Pd–Pd pairs at 5.05 Å and all at 7.66 Å)", "energy_meV_per_magnetic_atom": 52}]}, "structure": {"cell": {"a": 5.077, "c": 7.657}, "sites": [["K", "1a", 0, 0, 0], ["Pd", "1b", 0, 0, 0.5], ["Cr", "2d", "1/3", "2/3", 0.2715], ["O", "2d", "1/3", "2/3", 0.0626], ["O", "6g", 0.0418, 0.3374, 0.3377]], "relaxed_in": "r²SCAN", "starting_structure": "a calculated one from the Alexandria database"}, "ground_state": {"method": "r²SCAN", "program": "dft", "energy_above_hull_meV_per_atom": 25}, "notes_on_the_results": {"notes": ["By their coarse meshes of k-points, the list's energies can be several meV off.", "Spins are opposed in 2/3 of the Pd–Pd pairs at 5.08 Å. The spins form alternating (011) layers, 3.8 Å apart.", "This is the lowest state found from 20 collinear starts. The list's distances and energies, per Pd, are from rougher runs with fewer k-points, on the structure to which parallel spins first relaxed. With the two compared states relaxed and with the full k-points, this state lies 3.8 meV per Pd below parallel spins. The list leaves out further states, from +52 up.", "The starting structure's symmetry leaves electrons in a partly filled degenerate level, which this order's lower symmetry splits. Parallel spins weren't found with the same distortion, so the small difference between the two may hold more than a coupling of the spins.", "In its magnetic order, a distortion strains the crystal by up to 1.8% and shifts atoms by up to 0.08 Å, which is averaged out in the structure that is given. Before that averaging, Pd has 6 O (2 at 1.98, 2 at 1.99 and 2 at 2.15 Å).", "Without a U, the gap in r²SCAN of a compound with moments on an open d shell can be several times too narrow."]}}